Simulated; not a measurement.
{"formula": "LaPtZn2Ge", "space_group": "Imm2", "property": "orbital make-up of the electronic states", "method": {"name": "r²SCAN, with Löwdin's projections of the states", "program": "our DFT code", "known_error": "In our tests on 61 crystals, our DFT code and VASP agreed within 0.05 eV on a centre and 1 point on a share nine times in ten, but another choice of orbitals often changes a share by 10 to 60% of itself, and typically moves a centre by 0.1 eV, or by 0.3 for an early metal's d and 0.7 for a metal's p."}, "notes": ["Our DFT code projects the states on free atoms' orbitals, made orthogonal by Löwdin's method, and our own script averages over energy, so counts and shares are approximate.", "A shell's centre is the mean energy of the middle 80% of its filled states, over all its element's atoms, and its marks are the means around their 10% and 90% points. Its count includes its share of the bonds, so a formally empty shell has one too.", "In our tests against measurement (in arXiv:1505.05245 and arXiv:2007.11150), r²SCAN put the d states of Zn and Cd 1.6 to 3.2 eV too high.", "Energies are from the Fermi level, and states are counted down to −12 eV, or −17 for La 5d, Zn 3d, Ge 4s and Ge 4p. A shell may have gaps between its marks, so its centre is a mean and needn't be a level. Weight in a distant band can pull a mark far out, and the centre too.", "Densities of states are of both spins, and are converged to about 5%, except beside narrow peaks and in dips. Those at the Fermi level are averaged over about 0.1 eV, so beside a steep edge they take in its tail.", "The rest of the states lies in shells that aren't named, such as most elements' outer s, or in no orbital, as between the atoms. Most metals' empty p shells aren't projected on, so their neighbours' counts and shares take in part of that weight.", "The d shell of La is wide enough to take in part of the neighbours' states, so its weight in the filled states and at the Fermi level can be too high.", "The f shell of La is empty in the free atom, so its count is mixed in from other states, and its weight in the filled states and at the Fermi level depends much on the projection.", "These states are calculated without spin–orbit coupling, which would split Pt 5d."], "structure": {"cell": {"a": 4.285, "b": 4.35, "c": 10.352}, "sites": [["La", "2a", 0, 0, 0], ["Pt", "2b", 0, 0.5, 0.2574], ["Zn", "2a", 0, 0, 0.6235], ["Zn", "2b", 0, 0.5, 0.7484], ["Ge", "2a", 0, 0, 0.3826]], "relaxed_in": "r²SCAN", "starting_structure": "a calculated one from the Alexandria database"}, "values": {"filled_shells": {"La 5d": {"electrons_per_atom": 2.4, "centre_eV": -2.31, "lower_mark_eV": -7.1, "upper_mark_eV": -0.2}, "La 4f": {"electrons_per_atom": 0.2, "centre_eV": -1.83, "lower_mark_eV": -5.3, "upper_mark_eV": -0.2}, "Pt 5d": {"electrons_per_atom": 9.1, "centre_eV": -3.17, "lower_mark_eV": -4.9, "upper_mark_eV": -1.4}, "Zn 3d": {"electrons_per_atom": 9.9, "centre_eV": -7.37, "lower_mark_eV": -7.7, "upper_mark_eV": -6.9}, "Ge 4s": {"electrons_per_atom": 1.5, "centre_eV": -8.9, "lower_mark_eV": -10.1, "upper_mark_eV": -3.3}, "Ge 4p": {"electrons_per_atom": 3.4, "centre_eV": -2.97, "lower_mark_eV": -6.2, "upper_mark_eV": -0.5}}, "states_at_the_fermi_level_per_eV_per_atom": 0.46, "mean_states_per_eV_per_atom_in_ranges_from_the_fermi_level": {"−1.5 to 0 eV": 0.62, "−0.3 to 0 eV": 0.63, "0 to 0.3 eV": 0.37, "0 to 1.5 eV": 0.34}, "shares_at_the_fermi_level_percent": {"La 5d": 41, "Ge 4p": 16, "Pt 5d": 13, "La 4f": 4, "Ge 4s": 2, "Zn 3d": 1, "the rest": 24}, "states_at_the_fermi_level_per_eV_per_atom_of_its_element": {"La 5d": 0.96, "La 4f": 0.084, "Pt 5d": 0.29, "Zn 3d": 0.014, "Ge 4s": 0.045, "Ge 4p": 0.37}}, "ground_state": {"method": "r²SCAN", "program": "our DFT code", "energy_above_hull_meV_per_atom": 84, "magnetic_order": "none"}, "notes_on_the_results": {"notes": ["Within 1.5 eV of the Fermi level the density of states, per eV and atom and averaged over about 0.1 eV, is highest (0.90) at −1.35 eV. It stays above half of that from −1.58 to −1.02 eV, which reaches beyond those 1.5 eV. Within 1.5 eV of the Fermi level it is lowest (0.25) at +1.30 eV."]}, "run_times": {"this_property": ["Our DFT code, r²SCAN single point with density of states (5 atoms, 9×9×9 k-mesh, 17×17×17 k-mesh for the density of states): 51 s on 16 vCPUs (Intel Xeon)."]}}